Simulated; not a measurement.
{"formula": "RbH2PO4", "space_group": "I-42d", "property": "relaxed structure and ground state", "method": {"name": "BLYP", "program": "dft", "in_general": "The crystal is relaxed with density functional theory in a plane-wave PAW code, using BLYP, a GGA functional, with spin. DFT starts from a learned potential's guess (PET-MAD or PET-OMat) where that lies near the starting structure, and from the starting structure too where the guess goes far. A few collinear magnetic orders are tried wherever a moment survives, and the relaxation keeps the starting symmetry unless such an order lowers it. All this is at 0 K, for perfectly ordered crystals, without zero-point energy, spin–orbit coupling, a Hubbard U or long-range dispersion forces.", "caveats": ["In the real crystal, the H of each of the shortest hydrogen bonds lies in one of two places at random. Here it lies midway between them."]}, "structure": {"cell": {"a": 7.796, "c": 7.486}, "sites": [["Rb", "4a", 0, 0, 0], ["H", "8d", 0.3712, 0.25, 0.125], ["P", "4b", 0, 0, 0.5], ["O", "16e", 0.0945, 0.6343, 0.8699]], "relaxed_in": "BLYP", "starting_structure": "a calculated one from the Materials Project", "before_relaxation": {"space_group": "I-42d", "cell": {"a": 7.63, "c": 7.481}, "sites": [["Rb", "4a", 0, 0, 0], ["H", "8d", 0.3651, 0.25, 0.125], ["P", "4b", 0, 0, 0.5], ["O", "16e", 0.0918, 0.6406, 0.8681]]}}, "values": {"volume_Å3_per_atom": 14.22, "density_g_per_cm3": 2.66, "formation_energy_eV_per_atom": -1.789, "band_gap_eV": 5.23, "least_direct_gap_eV": 5.26, "magnetic_order": "none"}, "notes_on_the_results": {"notes": ["Relaxed RbH₂PO₄: space group I-42d, 16 atoms in the primitive cell, 14.22 Å³ per atom, 2.66 g/cm³", "Neighbours: Rb has 8 O (4 at 3.10 and 4 at 3.12 Å). H has 2 O at 1.21 Å (176° apart). P has 4 O at 1.56 Å. O has 1 H at 1.21 Å, 1 P at 1.56 Å and 2 Rb at 3.10 and 3.12 Å.", "Formation energy: −1.789 eV per atom, from bcc Rb (space group Im-3m), H₂ molecules, black P (space group Cmce; measured enthalpies start from red P or else from white P, which lies higher) and O₂ molecules.", "Magnetism: no moments survive from a start with parallel spins.", "Band gap (BLYP): 5.23 eV, indirect, from a point near k = (0.3, 0.3, 0) to Γ. The least direct gap is 5.26 eV, at Γ. Here k is in the reciprocal axes of the conventional cell."]}, "run_times": {"this_calculation": ["The learned potential PET-MAD, first guess at the structure, which DFT may not use (16 atoms): 11 s on 4 vCPUs (AMD EPYC).", "BLYP single point, 2 runs (16 atoms): 9 s (192 k-points) and 12 s (45 k-points, spin-polarised) on 4 vCPUs (Intel Xeon).", "BLYP relaxation (16 atoms, 45 k-points, 9 steps): 39 s on 4 vCPUs (Intel Xeon).", "BLYP single point with band energies, 2 runs (16 atoms, 45 k-points): 7 s (bands at 10 k-points) and 11 s (bands at 36 k-points) on 4 vCPUs (AMD EPYC).", "Together these used 5.9 vCPU-minutes."]}}